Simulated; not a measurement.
{"formula": "Tl2Ag2ThS4", "space_group": "C2/m", "property": "orbital make-up of the electronic states", "method": {"name": "r²SCAN+rVV10, with Löwdin's projections of the states", "program": "our DFT code", "known_error": "In our tests on 61 crystals, our DFT code and VASP agreed within 0.05 eV on a centre and 1 point on a share nine times in ten, but another choice of orbitals often changes a share by 10 to 60% of itself, and typically moves a centre by 0.1 eV, or by 0.3 for an early metal's d and 0.7 for a metal's p."}, "notes": ["Our DFT code projects the states on free atoms' orbitals, made orthogonal by Löwdin's method, and our own script averages over energy, so counts and shares are approximate.", "A shell's centre is the mean energy of the middle 80% of its filled states, over all its element's atoms, and its marks are the means around their 10% and 90% points. Its count includes its share of the bonds, so a formally empty shell has one too.", "Energies are from the valence-band top, and states are counted down to −12 eV, or −17 for Tl 6s, Tl 6p, Th 6d and S 3p. A shell may have gaps between its marks, so its centre is a mean and needn't be a level. Weight in a distant band can pull a mark far out, and the centre too.", "The shares of the highest filled and the lowest empty state are means over any states that are degenerate with them. Those within 0.3 eV can differ, since a flatter band nearby can outweigh that state.", "In reality the 5f states of Th are much changed by spin–orbit coupling and by correlation, which are left out, so their figures are only a rough guide.", "The rest of the states lies in shells that aren't named, such as most elements' outer s, or in no orbital, as between the atoms. Most metals' empty p shells aren't projected on, so their neighbours' counts and shares take in part of that weight.", "The d shell of Th is wide enough to take in part of the neighbours' states, so its weight in the filled states can be too high.", "The f shell of Th is empty in the free atom, so its count is mixed in from other states, and its weight in the filled states depends much on the projection.", "These states are calculated without spin–orbit coupling, which would split Th 5f, Th 6d and Tl 6p.", "The remaining notes are on the crystal's structure and ground state.", "r²SCAN+rVV10 puts Cu's and Ag's filled d levels too high, so such a compound's gap is typically 0.6 to 1.1 eV too narrow, and can close."], "structure": {"cell": {"a": 15.065, "b": 4.175, "c": 7.605, "beta": 111.48}, "sites": [["Tl", "4i", 0.1392, 0, 0.5709], ["Ag", "4i", 0.3183, 0, 0.0163], ["Th", "2a", 0, 0, 0], ["S", "4i", 0.1982, 0, 0.201], ["S", "4i", 0.4907, 0, 0.2396]], "relaxed_in": "r²SCAN+rVV10", "starting_structure": "a calculated one from the Alexandria database"}, "values": {"filled_shells": {"Tl 6s": {"electrons_per_atom": 1.9, "centre_eV": -4.31, "lower_mark_eV": -5.8, "upper_mark_eV": -1.0}, "Tl 6p": {"electrons_per_atom": 0.9, "centre_eV": null, "lower_mark_eV": null, "upper_mark_eV": -1.0}, "Ag 4d": {"electrons_per_atom": 9.8, "centre_eV": -3.6, "lower_mark_eV": -4.6, "upper_mark_eV": -1.5}, "Th 6d": {"electrons_per_atom": 2.3, "centre_eV": null, "lower_mark_eV": null, "upper_mark_eV": -1.3}, "Th 5f": {"electrons_per_atom": 0.7, "centre_eV": -1.45, "lower_mark_eV": -4.3, "upper_mark_eV": -0.5}, "S 3p": {"electrons_per_atom": 4.6, "centre_eV": -2.26, "lower_mark_eV": -4.7, "upper_mark_eV": -0.6}}, "shares_within_0.3_eV_of_the_valence_band_top_percent": {"S 3p": 65, "Ag 4d": 22, "Tl 6s": 4, "Th 5f": 3, "Th 6d": 2, "Tl 6p": 2, "the rest": 2}, "shares_within_0.3_eV_of_the_conduction_band_bottom_percent": {"Tl 6p": 36, "S 3p": 13, "Th 6d": 11, "Th 5f": 2, "Ag 4d": 1, "Tl 6s": 1, "the rest": 36}, "shares_of_the_highest_filled_state_percent": {"S 3p": 71, "Ag 4d": 24, "Th 5f": 3, "the rest": 1}, "shares_of_the_lowest_empty_state_percent": {"Tl 6p": 37, "S 3p": 12, "Th 6d": 11, "Ag 4d": 1, "the rest": 39}}, "ground_state": {"method": "r²SCAN+rVV10", "program": "our DFT code", "energy_above_hull_meV_per_atom": 3, "magnetic_order": "none"}, "notes_on_the_results": {"notes": ["Part of Tl 6p lies far down, among the s bands, which pull its lower mark down to −12.1 eV, and can pull its centre too, which comes out at −4.05 eV, so neither is given as a value.", "Part of Th 6d lies far down, among the s bands, which pull its lower mark down to −12.2 eV, and can pull its centre too, which comes out at −3.95 eV, so neither is given as a value."]}, "run_times": {"this_property": ["Our DFT code, r²SCAN+rVV10 single point with density of states (9 atoms, 144 k-points, 1,568-point k-mesh for the density of states): 60 s on 16 vCPUs (Intel Xeon)."]}}